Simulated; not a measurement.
{"formula": "ZnMnGeO4", "space_group": "Pnma", "property": "lattice thermal conductivity", "of": {"temperature_K": 600}, "method": {"name": "the phonons' Boltzmann equation with three-phonon, four-phonon and isotope scattering but none by spins, and wave-like tunnelling between branches, on forces from r²SCAN+U", "program": "The DFT code, phono3py 4.13 and FourPhonon 1.3, with our own scripts for the force constants", "known_error": "In our tests near 300 K, some in PBEsol, crystals that were too anharmonic for this method or had imaginary modes came out at 0.3 to 4 times the measured value."}, "notes": ["The crystal is taken as perfectly ordered, and any mixing of its elements on one kind of site, as in a solid solution, would usually lower the conductivity, and greatly if their masses differ widely.", "The forces are those of the antiferromagnetic state that was calculated, at 0 K. Heat that the spins carry is left out, and so is their scattering of phonons. That scattering would lower the lattice's part, above all where the spins are disordered. In our test at 300 K, MnF₂, MnO and MnTe, and NiO and Fe₂O₃ with a U, came out at 0.7 to 1.4 times their measured conductivities, but Cr₂O₃ at 3.4 times.", "An element's sites are numbered in the order in which the structure lists them.", "Wavevectors q are in the reciprocal axes of the conventional cell.", "The remaining notes are on the crystal's structure and ground state.", "In our tests on oxides of divalent Mn or Ni, the gap in r²SCAN with a U was mostly too narrow, by up to 1.8 eV.", "r²SCAN+U can choose the wrong magnetic order, or give one to a crystal that really has none."], "caution": "Some of these results are doubtful; see the notes after them.", "values": {"conductivity_W_per_m_K": null}, "structure": {"cell": {"a": 10.696, "b": 6.187, "c": 4.971}, "sites": [["Zn", "4a", 0, 0, 0], ["Mn", "4c", 0.2231, 0.25, 0.489], ["Ge", "4c", 0.4094, 0.25, 0.9307], ["O", "4c", 0.0577, 0.25, 0.7363], ["O", "4c", 0.4115, 0.25, 0.2805], ["O", "8d", 0.1596, 0.5255, 0.2686]], "relaxed_in": "r²SCAN+U (U = 1.7 eV on Mn)", "starting_structure": "a calculated one from the Materials Project"}, "ground_state": {"method": "r²SCAN+U", "program": "dft", "energy_above_hull_meV_per_atom": 23, "magnetic_order": "antiferromagnetic"}, "notes_on_the_results": {"notes": ["The conductivity isn't settled, since at 600 K the calculated widths of its phonons are on average 9.3% of their frequencies, and we trust this perturbation theory only up to 8%. The fitted force constants give no imaginary phonon.", "The solution itself came to 1.82 W/(m K), as a mean over directions. That and the figures below may be far off, and count as no values. In our tests, crystals that were too anharmonic mostly came out at 0.4 to 0.9 times their measured conductivities, but CuI at 4 times. The force constants were fitted to the forces in 50 randomly displaced supercells, with Born charges found by perturbation theory with PBEsol+U, on the crystal as relaxed in that, with a U of 3.9 eV on Mn.", "By direction, the solution came to 1.06 W/(m K) along a, 2.10 along b and 2.30 along c.", "The heat capacity is 3.27 MJ/(m³ K). In displacements as large as classical thermal motion's, the cubic forces are 22% of the harmonic ones. The strongest bonds set that figure, which says little of a loosely held atom. Over all the modes, most of which carry little heat, the phonons' widths are on average 9.3% of their frequencies. Four-phonon collisions make 21% of the scattering of those that carry the heat.", "Half of the heat is carried by phonons below 61 cm⁻¹, and nine tenths below 217, in a spectrum that reaches 813 and whose widest gap runs from 514 to 653. Half is carried by free paths of over 7.8 nm, in modes that hold 0.64% of the heat capacity. Half is carried by phonons that are faster than 2.9 km/s, and half by those that live longer than 2.6 ps. These medians follow whichever modes still carry the heat, so more scattering can raise them. Those figures are of the mean over directions. In the worst one, half of the heat is carried by modes that hold 0.38% of the heat capacity, and the carriers' velocities have a median component that way of 1.8 km/s, and their lifetimes a median of 2.2 ps. In the best, those are 0.19%, 2.3 km/s and 2.8 ps.", "By frequency, in steps of 50 cm⁻¹ from zero, the shares of the heat are 31, 42, 11, 5, 2, 1, 1, 1 and 1%, with 5% above 450. By branch, counted from the lowest at each wavevector, the first 6 carry 19, 23, 8, 18, 4 and 1%, and the other 78 together 27%.", "These are the 8 modes with the largest shares of the heat on this mesh of 189 wavevectors, each with its number of equivalent wavevectors, its frequency, speed and lifetime, and their joint share: branch 4 at q = (0, 0, 1/9), ×2, 53 cm⁻¹, 7.1 km/s, 12 ps, 10.1%; branch 2 at q = (0, 1/7, 1/9), ×4, 38 cm⁻¹, 3.5 km/s, 15 ps, 5.8%; branch 3 at q = (0, 1/7, 0), ×2, 47 cm⁻¹, 5.9 km/s, 6.3 ps, 4.0%; branch 4 at q = (0, 1/7, 1/9), ×4, 66 cm⁻¹, 5.9 km/s, 2.8 ps, 3.2%; branch 1 at q = (1/3, 1/7, 1/9), ×8, 43 cm⁻¹, 2.9 km/s, 4.0 ps, 2.3%; branch 1 at q = (1/3, 1/7, 0), ×4, 37 cm⁻¹, 2.8 km/s, 5.6 ps, 1.9%; branch 2 at q = (0, 0, 1/9), ×2, 22 cm⁻¹, 3.0 km/s, 11 ps, 1.8%; branch 5 at q = (1/3, 0, 1/9), ×4, 75 cm⁻¹, 5.2 km/s, 1.5 ps, 1.7%. The modes nearest Γ also stand for the longer waves that the mesh misses, so their shares, and those of the lowest frequencies, depend on the mesh. The four-phonon rates are sampled at random, so the lifetime and share of a mode that is scattered mostly that way can be far off.", "It would be 20% higher without four-phonon scattering, 1% higher with one isotope of each element, and the same by relaxation times. Tunnelling between modes gives 37% of it, or 0.68 W/(m K), which is left out of the shares of the heat above. Our own correction for the longest sound waves, which phono3py's mesh samples poorly, gives 9% of the conductivity. In grains of 100 nm, whose walls scatter every phonon, it is 1.65 W/(m K), or 91% as much. That includes 0.68 W/(m K) of tunnelling, which was calculated again with the walls' scattering added to the modes' widths. Of the heat in those grains, tunnelling aside, half is carried below 66 cm⁻¹ and nine tenths below 273, and the lowest three branches carry 49%. With tunnelling, the conductivity within such a grain is 1.02 W/(m K) along a, 1.93 along b and 2.00 along c. Tunnelling isn't calculated again for the mean values without four-phonon scattering and with one isotope of each element, but is held at 0.68 W/(m K).", "By the fitted force constants, the lowest optical mode at Γ is 42 cm⁻¹, moving the atoms mostly along b, with 50% of its kinetic energy on Zn, 20% on Ge, 16% on O and 13% on Mn; and the lowest mode of the waves that double the cell, at q = (1/2, 0, 0), is 34 cm⁻¹, moving the atoms mostly along b, with 35% of its kinetic energy on Zn, 26% on Ge, 22% on O (11% on O3) and 17% on Mn. Under 40 cm⁻¹ the fit can be off by tens of cm⁻¹, and can hide a weak instability. A mode can be low because its atoms are heavy, so these shares needn't show which atom is held most loosely.", "At 600 K its phonons are strongly damped. Heat then also shifts their frequencies, which is left out, and can change the value by a third or more.", "A separate calculation of its harmonic spectrum, by frozen waves, found no imaginary mode at its own wavevectors."]}, "run_times": {"this_property": ["Drawing of randomly displaced supercells: 3 s on 4 vCPUs (AMD EPYC).", "r²SCAN+U single point, 54 runs (spin-polarised): from 28 s (84 atoms, 2×2×2 k-mesh) to 2.9 min (140 atoms, 12 k-points) on 16 vCPUs (AMD EPYC), summing to 64 min.", "PBEsol+U single point (28 atoms, 36 k-points, spin-polarised): 38 s on 4 vCPUs (AMD EPYC).", "PBEsol+U single point (28 atoms, 120 k-points, spin-polarised): 24 s on 16 vCPUs (AMD EPYC).", "PBEsol+U relaxation (28 atoms, 36 k-points, spin-polarised, 5 steps): 21 s on 16 vCPUs (AMD EPYC).", "PBEsol+U single point with band energies, 3 runs (28 atoms, 120 k-points, spin-polarised): from 27 s (bands at 7 k-points) to 53 s (bands at 68 k-points) on 16 vCPUs (AMD EPYC), summing to 1.8 min.", "PBEsol+U DFPT permittivity and Born charges with their ground state (28 atoms, 48 k-points, 192-point k-mesh for the field's response in a reduced basis, spin-polarised): 7.7 min on 16 vCPUs (AMD EPYC).", "phono3py and FourPhonon, phonon Boltzmann transport with three-phonon scattering and randomly sampled four-phonon processes, after a fit of force constants to given forces (28 atoms, 189 three-phonon q-points): 6.9 min on 16 vCPUs (Intel Xeon).", "Together these used 22 vCPU-hours."]}}